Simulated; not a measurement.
{"formula": "YbBi2O4I", "space_group": "P4/mmm", "property": "lattice thermal conductivity", "of": {"temperature_K": 300}, "method": {"name": "the phonons' Boltzmann equation with three-phonon, four-phonon and isotope scattering but none by spins, and wave-like tunnelling between branches, on forces from r²SCAN", "program": "The DFT code, phono3py 4.13 and FourPhonon 1.3, with our own scripts for the force constants", "known_error": "In our test of r²SCAN near 300 K on 44 crystals that are bonded in three dimensions, it lay typically 13% above single crystals' measured values and 50% above polycrystals', and one in ten was off by a factor of 2. None of those was a metal or a magnet, or held hydrogen."}, "notes": ["The conductivity is a mean over directions, for the perfect lattice as it is at 0 K, whether or not that survives to this temperature.", "The force constants were fitted to the forces in 48 randomly displaced supercells, with Born charges found by perturbation theory with PBEsol+U, on the crystal as relaxed in that, with a U of 5.4 eV on Yb.", "The strongest bonds set the cubic forces' share, which says little of a loosely held atom.", "The carriers' medians are weighted by the heat that each mode carries, and that of the free path needn't be the product of the other two. These medians follow whichever modes still carry the heat, so more scattering can raise them.", "The carriers' speed along a direction is only its part that way, and the figures that name no direction are of the mean.", "Branches are counted from the lowest at each wavevector.", "The phonons' mesh has 1,125 wavevectors, and a listed mode's share of the heat is that of all its equivalent wavevectors together. The modes nearest Γ also stand for the longer waves that the mesh misses, so their shares, and those of the lowest frequencies, depend on the mesh.", "Tunnelling between branches is in the conductivity, and is left out of the shares of the heat and of the medians.", "The heat capacity and the diffusivity too are the vibrations' alone.", "Wavevectors q are in the reciprocal axes of the conventional cell.", "The vibrations are calculated without spin–orbit coupling, which can shift them with such heavy atoms.", "The remaining notes are on the crystal's structure and ground state.", "r²SCAN binds trivalent Yb too weakly, by about 0.6 eV for each Yb atom beyond its usual error, and divalent YbCl₂ by 0.4, in our tests against measurement. It also puts Yb's filled 4f levels too high, which narrows the gap of a compound of divalent Yb or closes it.", "Beside the open 4f shell of trivalent Ce, Eu or Yb, the gap in r²SCAN usually opens at the 4f levels, and was 4 to 8 times too narrow in our tests on five oxides.", "With spin–orbit coupling a gap in r²SCAN is usually too narrow, so it needn't be nearer the real one than the gap without.", "r²SCAN can choose the wrong magnetic order, or give one to a crystal that really has none."], "caution": "Some of these results are doubtful; see the notes after them.", "values": {"conductivity_W_per_m_K": 6.0, "conductivity_by_axis_W_per_m_K": {"a": 8.2, "b": 8.2, "c": 1.5}, "isotopically_pure_conductivity_W_per_m_K": 6.0, "conductivity_in_100_nm_grains_W_per_m_K": 4.5, "conductivity_by_axis_within_one_100_nm_grain_W_per_m_K": {"a": 6.3, "b": 6.3, "c": 0.88}, "frequency_below_which_heat_is_carried_in_100_nm_grains_cm-1": {"50%": 74, "90%": 309}, "percent_of_heat_by_the_lowest_three_branches_in_100_nm_grains": 45, "lattice_thermal_diffusivity_mm2_per_s": 3.0, "isochoric_heat_capacity_MJ_per_m3_K": 1.96, "heat_carriers": {"median_free_path_nm": 19, "median_speed_km_per_s": 1.9, "median_lifetime_ps": 11, "percent_of_heat_capacity_that_carries_half_the_heat": 4.4}, "heat_carriers_along_the_best_direction": {"median_speed_km_per_s": 1.7, "median_lifetime_ps": 11, "percent_of_heat_capacity_that_carries_half_the_heat": 3.1}, "heat_carriers_along_the_worst_direction": {"median_speed_km_per_s": 1.4, "median_lifetime_ps": 43, "percent_of_heat_capacity_that_carries_half_the_heat": 0.15}, "frequency_below_which_heat_is_carried_cm-1": {"50%": 65, "90%": 282}, "percent_of_heat_by_frequency_cm-1": {"0 to 50": 40, "50 to 100": 41, "100 to 150": 6, "150 to 200": 0, "200 to 250": 1, "250 to 300": 4, "300 to 350": 4, "over 350": 4}, "percent_of_heat_by_branch": {"1": 14, "2": 25, "3": 18, "4": 7, "5": 6, "6": 6, "7 to 24": 26}, "modes_that_carry_the_most_heat": [{"branch": 2, "at": "q = (1/15, 0, 0)", "equivalent_wavevectors": 4, "frequency_cm-1": 17, "speed_km_per_s": 2.9, "lifetime_ps": 150, "percent_of_heat": 3.6}, {"branch": 3, "at": "q = (1/15, 0, 0)", "equivalent_wavevectors": 4, "frequency_cm-1": 25, "speed_km_per_s": 4.2, "lifetime_ps": 45, "percent_of_heat": 2.4}, {"branch": 1, "at": "q = (1/15, 0, 1/5)", "equivalent_wavevectors": 8, "frequency_cm-1": 19, "speed_km_per_s": 2.0, "lifetime_ps": 93, "percent_of_heat": 2.1}, {"branch": 3, "at": "q = (1/15, 1/15, 0)", "equivalent_wavevectors": 4, "frequency_cm-1": 38, "speed_km_per_s": 4.2, "lifetime_ps": 34, "percent_of_heat": 1.6}, {"branch": 2, "at": "q = (1/15, 0, 1/5)", "equivalent_wavevectors": 8, "frequency_cm-1": 22, "speed_km_per_s": 2.5, "lifetime_ps": 44, "percent_of_heat": 1.6}, {"branch": 3, "at": "q = (1/15, 0, 1/5)", "equivalent_wavevectors": 8, "frequency_cm-1": 30, "speed_km_per_s": 3.4, "lifetime_ps": 24, "percent_of_heat": 1.5}, {"branch": 2, "at": "q = (2/15, 1/15, 1/5)", "equivalent_wavevectors": 16, "frequency_cm-1": 32, "speed_km_per_s": 2.4, "lifetime_ps": 30, "percent_of_heat": 1.4}, {"branch": 3, "at": "q = (1/15, 1/15, 1/5)", "equivalent_wavevectors": 8, "frequency_cm-1": 41, "speed_km_per_s": 3.8, "lifetime_ps": 19, "percent_of_heat": 1.4}], "heat_capacity_weighted_anharmonic_linewidth_percent_of_frequency": 2.9, "cubic_forces_at_classical_thermal_displacements_percent_of_harmonic": 15, "four_phonon_percent_of_heat_carrying_phonons_scattering": 11, "tunnelling_percent_of_conductivity": 4}, "structure": {"cell": {"a": 3.885, "c": 9.668}, "sites": [["Yb", "1a", 0, 0, 0], ["Bi", "2h", 0.5, 0.5, 0.2532], ["O", "4i", 0, 0.5, 0.1393], ["I", "1b", 0, 0, 0.5]], "relaxed_in": "r²SCAN", "starting_structure": "a measured one from the Crystallography Open Database"}, "ground_state": {"method": "r²SCAN", "program": "dft", "energy_above_hull_meV_per_atom": 0, "magnetic_order": "antiferromagnetic"}, "notes_on_the_results": {"notes": ["The forces are those of the antiferromagnetic state that was calculated, at 0 K. Its spins then have less symmetry than the crystal, so the fit averages the force constants over their domains, and misses the harmonic forces by 1.9%. Heat that the spins carry is left out, and so is their scattering of phonons. That scattering would lower the lattice's part, above all where the spins are disordered. In our test at 300 K, MnF₂, MnO and MnTe, and NiO and Fe₂O₃ with a U, came out at 0.7 to 1.4 times their measured conductivities, but Cr₂O₃ at 3.4 times.", "The conductivity would be 17% higher without four-phonon scattering, and 2% lower in the relaxation-time approximation.", "Our own correction for the longest sound waves, which phono3py's mesh samples poorly, gives 7% of the conductivity.", "The grains' walls are taken to scatter every phonon. The conductivity in grains includes 0.22 W/(m K) of tunnelling, which was calculated again with the walls' scattering added to the modes' widths. The values by axis within one grain include tunnelling.", "Tunnelling isn't calculated again for the mean values without four-phonon scattering and with one isotope of each element, but is held at 0.22 W/(m K).", "By the fitted force constants, the lowest optical mode at Γ is 58 cm⁻¹, moving the atoms mostly perpendicular to c, with 95% of its kinetic energy on Bi; and the lowest mode of the waves that double the cell, at Z, is 26 cm⁻¹, moving the atoms mostly perpendicular to c, with 64% of its kinetic energy on Bi and 27% on Yb. Under 40 cm⁻¹ the fit can be off by tens of cm⁻¹, and can hide a weak instability. A mode can be low because its atoms are heavy, so these shares needn't show which atom is held most loosely.", "The fitted force constants give no imaginary phonon.", "Its harmonic spectrum, by frozen waves, isn't settled, since shifts of the atoms by about 0.003 Å changed the energy or the moments by more than harmonic forces allow. So its stability isn't known, and the same may have spoilt the numbers here."]}, "run_times": {"this_property": ["Drawing of randomly displaced supercells: 1 s on 4 vCPUs (AMD EPYC).", "r²SCAN single point, 52 runs (spin-polarised): from 17 s (48 atoms, 2×2×2 k-mesh) to 2.5 min (80 atoms, 18 k-points) on 16 vCPUs (AMD EPYC), summing to 47 min.", "PBEsol+U single point, 4 runs (16 atoms, spin-polarised): from 15 s (18 k-points, light settings) to 22 s (36 k-points) on 4 vCPUs (AMD EPYC), summing to 71 s.", "PBEsol+U search for the lowest filling of the orbitals, 2 runs (16 atoms, 12 k-points, spin-polarised, light settings): 11 to 36 s each on 4 vCPUs (AMD EPYC).", "PBEsol+U relaxation, 2 runs (16 atoms, spin-polarised): 25 s (128 k-points, 2 steps) and 56 s (64 k-points, 6 steps) on 16 vCPUs (AMD EPYC).", "PBEsol+U single point with band energies, 6 runs (16 atoms, 128 k-points, spin-polarised): from 20 s (bands at 17 k-points) to 33 s (bands at 66 k-points) on 16 vCPUs (AMD EPYC), summing to 2.8 min.", "PBEsol+U DFPT permittivity and Born charges with their ground state (16 atoms, 80 k-points, 192-point k-mesh for the field's response in a reduced basis, spin-polarised): 6.0 min on 16 vCPUs (AMD EPYC).", "phono3py and FourPhonon, phonon Boltzmann transport with three-phonon scattering and randomly sampled four-phonon processes, after a fit of force constants to given forces (8 atoms, 1,125 three-phonon q-points): 2.6 min on 16 vCPUs (AMD EPYC).", "Together these used 16 vCPU-hours."]}}